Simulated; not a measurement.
{"formula": "Co2NiPdAl4", "space_group": "R-3m", "property": "optical response and colour of a metal", "method": {"name": "r²SCAN", "program": "dft", "known_error": "In our tests on 21 metals, its reflectance near 633 nm missed the measured one by 4 percentage points in the median, but by 19 to 28 in copper, TiN and AuAl₂, and in an earlier test by 38 in VN."}, "notes": ["The spectrum is that of independent particles, without local fields or spin–orbit coupling. The free electrons' damping isn't calculated, but taken as 0.1 eV. The transitions between bands are smeared by 0.1 eV, and their lifetimes, which would smooth peaks and dips, are left out.", "A reflectance is a flat surface's at normal incidence, and the colour is that of its mirror reflection in daylight. They and ε are means over polarisations. The film is free-standing and has that mean ε, and the sunlight is AM1.5G. The sphere is far smaller than the wavelength, and a value for a range is a mean over photon energy. The dip is the lowest clear local minimum from 390 to 750 nm, and its place is only rough.", "These are the figures of the magnetic order that is given, and can change much with that order. The plasma energy and colour can be far off if the moments are false.", "The lowest plasmon is taken as the first energy at which ε₁ rises through zero with an ε₂ under 2, or under 5 if that zero is sharp. The strongest peak of energy loss can lie far higher. Over 8 eV ε₁ often grazes zero, so the plasmon can be many eV wide, and another zero could have counted. Its energy hasn't been tested against measurement.", "The remaining notes are on the crystal's structure and ground state.", "r²SCAN puts the magnetic metals Cr, Fe and Co too low in energy beside many of their compounds, so one that has been made can seem unstable, most of all where that element is among its competing phases.", "r²SCAN can give a metal moments that are too large, or that the real one lacks, and can choose the wrong order."], "structure": {"cell": {"a": 4.119, "c": 20.221}, "sites": [["Co", "6c", 0, 0, 0.2507], ["Ni", "3a", 0, 0, 0], ["Pd", "3b", 0, 0, 0.5], ["Al", "6c", 0, 0, 0.1216], ["Al", "6c", 0, 0, 0.3723]], "relaxed_in": "r²SCAN", "starting_structure": "a calculated one from the Alexandria database"}, "values": {"unscreened_plasma_energy_of_free_electrons_eV": 6.06, "least_unscreened_plasma_energy_over_polarisations_eV": 5.9, "polarisation_of_plasmon_and_onset": "none, as they are those of the mean ε", "lowest_plasmon_eV": 18.58, "interband_onset_eV": null, "reflectance_percent": {"450 nm": 42, "550 nm": 43, "633 nm": 39, "650 nm": 38}, "permittivity_at_633_nm": {"ε1": 3.5, "ε2": 11}, "dip_in_reflectance": {"wavelength_nm": 650, "reflectance_percent": 38}, "interband_ε2": {"0.5 eV": 16, "0.75 eV": 7.9, "1 eV": 9.4, "1.25 eV": 8.7, "1.5 eV": 8.1, "2 eV": 11, "3 eV": 12, "5 eV": 7.8}, "colour_CIELAB": {"L*": 70, "a*": 0, "b*": 0, "C*": 1}, "sunlight_absorbed_by_an_opaque_piece_percent": 45, "daylight_through_a_10_nm_film_percent": 36, "width_of_hyperbolic_range_eV": 0.0, "absorption_of_a_small_sphere_in_water_um2_per_um3": {"400 to 700 nm": 17, "700 to 1350 nm": 11}, "mean_interband_ε2_from_800_to_2500_nm": 9.0}, "ground_state": {"method": "r²SCAN", "program": "dft", "energy_above_hull_meV_per_atom": 35, "magnetic_order": "ferromagnetic"}, "notes_on_the_results": {"notes": ["The free electrons' plasma energy is 6.06 eV (6.1 across c and 5.9 along c). The mean ε₁ first rises through zero at 1.68 eV, but with an ε₂ of 9.1 that is too damped to count as a plasmon. The lowest zero that is sharp, or has little loss, is the plasmon at 18.58 eV.", "Up to 8 eV, the mean ε₂ of the transitions between bands has local peaks of 13 at 2.8 eV and 9.4 at 6.0 eV. It is already over 1 at 0.3 eV, the lowest energy that is looked at, so no onset is given. A clear window, in which it stays under 1 just above the plasmon, is looked for only where the plasmon lies under 5 eV.", "Between 0.5 and 5 eV, a small sphere of it in water absorbs with its most prominent peak at 1.59 eV, where its cross-section for each volume is 19 μm² per μm³ and ε is −2.0 + 8.7i for the polarisation that absorbs most. By 5 eV that cross-section has risen further, to 48. The sphere's plasmon needs ε₁ near −3.5 and a small ε₂.", "From 5.99 eV to 6.37 eV, ε₁ is negative for one polarisation and positive for another, and that is the widest of several such stretches. But to count as hyperbolic it has to be larger in size than ε₂ in both, and no such range is 0.05 eV wide. Within that stretch it comes nearest at 6.08 eV, where ε is 0.51 + 9.3i across c and −0.54 + 9.1i along c."]}, "run_times": {"this_property": ["r²SCAN single point with independent-particle optics (8 atoms, 864 k-points, 97 bands, k·p interpolation between the k-points, spin-polarised): 2.1 min on 4 vCPUs (AMD EPYC)."]}}